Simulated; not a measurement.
{"formula": "Y2Co5Ni5", "space_group": "Pmmm", "property": "magnetocrystalline anisotropy and orbital moments", "method": {"name": "r²SCAN with spin–orbit coupling, in the projected form, by second variation, summed by tetrahedra, without the spins' canting", "program": "dft", "known_error": "On 20 ferromagnetic metals in our tests, given their measured structures and orders, it had the measured easy direction for 16 and the anisotropy constant within a factor of two for 10, but another order can reverse its sign. r²SCAN has no unique form for spins that can tilt. On 60 random magnets with small cells, in the DFT code but with smearing, older PAW data and coarser k-meshes, the spin–orbit part in its multicollinear form, which we trust less, differed from the projected form's by a median of 21%, and had the other sign for 6."}, "notes": ["The anisotropy field is 2K/M, the magnetic hardness is √(K/μ₀M²), and the bound on the energy product is for a coercivity as large as that field.", "The anisotropy is for 0 K, and includes the dipolar energy. We haven't tested the orbital moments against measurements.", "An element's sites are numbered as they come in the structure.", "The remaining notes are on the crystal's structure and ground state.", "r²SCAN puts the magnetic metals Cr, Fe and Co too low in energy beside many of their compounds, so one that has been made can seem unstable, most of all where that element is among its competing phases.", "r²SCAN can give a metal moments that are too large, or that the real one lacks, and can choose the wrong order."], "structure": {"cell": {"a": 3.978, "b": 4.764, "c": 8.621}, "sites": [["Y", "1a", 0, 0, 0], ["Y", "1g", 0, 0.5, 0.5], ["Co", "1d", 0.5, 0, 0.5], ["Co", "4v", 0.5, 0.2468, 0.2503], ["Ni", "1f", 0.5, 0.5, 0], ["Ni", "2q", 0, 0, 0.3278], ["Ni", "2r", 0, 0.5, 0.1738]], "relaxed_in": "r²SCAN", "starting_structure": "a calculated one from the Alexandria database"}, "values": {"anisotropy_constant_MJ_per_m3": 1.54, "anisotropy_energy_meV_per_magnetic_atom": 0.17, "easy_axis": "a", "direction_is_clear_of_the_k_point_error": true, "anisotropy_field_T": 5.2, "magnetic_hardness_parameter": 1.85, "bound_on_the_energy_product_kJ_per_m3": 113, "spin_magnetisation_T": 0.75, "orbital_moments_μB": {"spins along a": {"Y1": -0.009, "Y2": -0.012, "Co1": 0.119, "Co2": 0.093, "Ni1": 0.028, "Ni2": 0.045, "Ni3": 0.037}, "spins along c": {"Y1": -0.012, "Y2": -0.016, "Co1": 0.111, "Co2": 0.076, "Ni1": 0.035, "Ni2": 0.057, "Ni3": 0.043}}}, "ground_state": {"method": "r²SCAN", "program": "dft", "energy_above_hull_meV_per_atom": 40, "magnetic_order": "ferromagnetic"}, "notes_on_the_results": {"notes": ["Spin–orbit coupling is added to the collinear state by second variation. In r²SCAN the spin moments within atomic spheres are Y1 −0.15, Y2 −0.17, Co1 1.85, Co2 1.91, Ni1 0.50, Ni2 0.63, Ni3 0.54 μB. The magnetic atoms are taken to be those of Co1, Co2, Ni2 and Ni3.", "The easiest direction is a. Spins along c cost 0.175 meV per magnetic atom more, and along b, the hardest, 0.179. The barrier between the first two is K = 1.54 MJ/m³, to within about 0.04 from the k-points and how they are summed.", "In meV per magnetic atom, the energy along c less that along a is made of +0.171 from spin–orbit coupling in second variation with smearing, +0.004 from removing the smearing and +0.000 from the dipolar fields between the atoms (without a sample's shape). Half the change in each element's spin–orbit energy is Y −0.002, Co +0.167, Ni +0.004. That splits what two elements cause together equally between them, and would add up to the first part if second order were exact.", "Orbital moments are means over a site's atoms, projected on orthogonalised (Löwdin) atomic orbitals, in second variation, and positive where parallel to the atom's spin.", "The dipolar part is summed over the spin density of the run without spin–orbit coupling. It leaves out each atom's field on itself, taking an atom to be all the points that lie nearest to it. With touching spheres as the atoms, it would be +0.001 meV per magnetic atom, in place of +0.000.", "In its projected form, r²SCAN sees the spin density only along the direction that is being tested, so a tilt of the spins away from that direction has no exchange field. Symmetry lets the spins cant when they lie along some of these directions. The projected form leaves out the energy of that canting, which can exceed the whole anisotropy, and reverse its sign.", "The finest k-mesh has 2,048 points. The directions' energies are summed on it by tetrahedra, which have no smearing but converge more slowly with the k-mesh. The density, the spin and orbital moments and the elements' shares have a Gaussian smearing of 0.1 eV. The PAW data and the cutoff, of 561 eV, are the defaults of the DFT code."]}, "run_times": {"this_property": ["r²SCAN single point (12 atoms, 256 k-points, spin-polarised): 32 s on 8 vCPUs (Intel Xeon).", "NumPy and SciPy, dipolar sum over the spin density: 4 s on 8 vCPUs (Intel Xeon).", "r²SCAN single point with force-theorem magnetic anisotropy, continued from the converged state (12 atoms, 256 k-points, 2,048-point k-mesh for the non-self-consistent bands, spin-polarised): 4.3 min on 8 vCPUs (Intel Xeon).", "Together these used 40 vCPU-minutes."]}}